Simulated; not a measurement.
{"formula": "HfZrCu3", "space_group": "Cmcm", "property": "plasma frequency and Fermi velocity", "method": {"name": "r²SCAN", "program": "The DFT code and BoltzTraP2 26.3.1", "known_error": "In our tests on 28 metals, its plasma frequencies missed the measured ones by 13% in the median and were mostly too high, most of all in the magnets Fe and FeSn, at 1.7 and 2.6 times the measured."}, "notes": ["BoltzTraP2 interpolated the bands from 654 irreducible k-points. The sums over the Fermi surface are at 300 K, without spin–orbit coupling. The plasma frequency is Drude's, unscreened. All electrons are taken to have one mean free path λ, which isn't calculated. Correlations that make electrons heavier are left out.", "These are the figures of the magnetic order that is given, and can change much with that order."], "caution": "The crystal's structure or ground state is in some doubt; see the notes after the results.", "structure": {"cell": {"a": 3.02, "b": 25.102, "c": 4.195}, "sites": [["Hf", "4c", 0, 0.2104, 0.25], ["Zr", "4c", 0, 0.9267, 0.25], ["Cu", "4c", 0, 0.3257, 0.25], ["Cu", "4c", 0, 0.524, 0.25], ["Cu", "4c", 0, 0.6203, 0.25]], "relaxed_in": "r²SCAN", "starting_structure": "a calculated one from the Alexandria database"}, "values": {"plasma_frequency_eV": 3.22, "rms_fermi_velocity_1e5_m_per_s": 3.13, "resistivity_times_mean_free_path_1e-16_ohm_m2": 16.1, "lowest_plasma_frequency_eV": 2.22, "highest_plasma_frequency_eV": 3.94, "resistivity_times_mean_free_path_along_best_axis_1e-16_ohm_m2": 10.8, "resistivity_times_mean_free_path_along_worst_axis_1e-16_ohm_m2": 33.4, "spin_polarisation_of_current_percent": -4}, "ground_state": {"method": "r²SCAN", "program": "dft", "energy_above_hull_meV_per_atom": 61, "magnetic_order": "ferromagnetic", "kind_of_order_is_decided_in_this_method": false}, "notes_on_the_results": {"notes": ["The plasma frequency is 3.94 eV along a, 3.27 along c and 2.22 along b, with a root mean square of 3.22.", "The resistivity times λ is 10.8 × 10⁻¹⁶ Ω m² along a, 15.6 along c and 33.4 along b, with a harmonic mean of 16.1.", "The mean plasma frequency is 2.24 eV for the majority spin and 2.32 eV for the minority spin, which add in squares. In these sums the two spins have 0.35 and 0.30 states per eV and atom, with root-mean-square velocities of 2.96 and 3.31 × 10⁵ m/s. With one relaxation time, the current's spin polarisation is 4%, in favour of the minority spin.", "The remaining notes are on the crystal's structure and ground state.", "The magnetic order is undecided, since the lowest states are too close to rank with confidence. DFT often gives a metal weak moments that the real one lacks, so this one's may not be real."]}, "run_times": {"this_property": ["r²SCAN single point with band energies, 6 runs (10 atoms, 720 k-points, spin-polarised): from 29 s (bands at 327 k-points) to 65 s (bands at 112 k-points) on 16 vCPUs, summing to 4.2 min.", "BoltzTraP2, band interpolation and Boltzmann transport, 3 runs (10 atoms, 21 bands): from 11 s (112 irreducible k-points) to 13 s (654 irreducible k-points) on 4 vCPUs (AMD EPYC), summing to 36 s.", "Together these used 70 vCPU-minutes."]}}